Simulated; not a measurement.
{"material": "amorphous SiO₂/largely crystalline HfO₂ with an oxide layer of 50% Be and 50% In", "family": "dipole layers between amorphous silica and largely crystalline hafnia", "design": {"dopant": "Be", "codopant": "In", "share": 50}, "added_cations_1e14_per_cm2": {"Be": 3.63, "In": 3.63}, "method": "Learned potentials made this structure. NEP89 quenched the two films, and PET-MAD relaxed them, and then, with every mass set to 25 u, melted the middle of the stack at 5000 K, held it at 3200 K for 4.5 ps, cooled it to 1400 K in 9 ps and then to 100 K, and relaxed it. r²SCAN at 500 eV (PAW, Γ point, dipole correction) then relaxed it for up to 12 steps, towards 0.12 eV/Å. Atoms tagged 0 stayed where the potentials put them, and those tagged 2 moved as one body. The undoped stacks' and crystalline oxides' values were calculated beforehand in the DFT code, with the same PAW files. A threshold shift is the vacuum step of a blank, which is the same stack with a layer of HfO₂, less this stack's.", "check_against_measurements": "This method missed its check: for six elements, differences between mean shifts were 0.32 V off, where 0.25 was allowed and predicting no change gives 0.44. That supports a large change's direction, and not its size. The other quantities are unchecked. No measured shift was compared for Be. No measured shift was compared for In.", "limits": "There is no silicon channel, gate metal or fixed charge, and the layer was put at the interface by hand. The potentials have no explicit long-range electrostatics. PET-MAD's energies favour large dipoles more than r²SCAN's do, so it probably exaggerates differences between layers. The slab's free faces can set its gap. The melt's height is fixed by an assumed volume for each oxide, which the added thickness mostly repeats.", "note": "This is one small glass. Its step scatters from glass to glass by 0.6 to 1.2 V, depending on the layer, so only the mean of many is a prediction. A state's shares are as the DFT code divides it among the atoms, and another division would give other shares.", "zero_of_the_shifts": "The blank only adds HfO₂ to HfO₂, which should shift nothing, yet its vacuum step lies 0.26 ± 0.05 V from that of the stack with no layer, for an unknown cause. So the zero of these shifts is unsure by about that much, and those from the blank were mostly more negative than the measured ones. This layer's mean shift is negative from the blank and positive from the stack with no layer, so the calculation doesn't show which way it moves a threshold.", "threshold_shift_of_all_cells_V": {"mean": -0.078, "standard_error": 0.077, "cells": 125, "mean_from_the_stack_with_no_layer": 0.182}, "r2SCAN": {"vacuum_step_hafnia_less_silica_eV": -1.103, "slab_gap_eV": 3.496, "highest_filled_state_shares": {"Si": 0.0, "O": 0.95, "Hf": 0.05, "Be": 0.0, "In": 0.01}, "lowest_empty_state_shares": {"Si": 0.03, "O": 0.53, "Hf": 0.06, "Be": 0.01, "In": 0.37}, "threshold_shift_V": 0.141, "largest_force_left_eV_per_angstrom": 0.11, "dopants": {"Be": {"effective_coordination_number": 3.28, "oxygen_bond_angstrom": 1.587, "share_of_its_oxygens_on_Si": 0.67, "share_of_its_oxygens_on_Hf": 0.33}, "In": {"effective_coordination_number": 4.85, "oxygen_bond_angstrom": 2.12, "share_of_its_oxygens_on_Si": 0.5, "share_of_its_oxygens_on_Hf": 0.5}}, "Si_O_Si_bridges": 41, "oxygens_on_one_Si": 14, "O_O_bonds": 0}, "structure_from_the_learned_potentials": {"cell_angstrom": [10.5, 10.5, 28.0], "elements": "Si O Si O O Si Si O Si O O O O Si O Si O O O O Si O Si O O Si Si Si O O O O Si O O Si O O O Si O O O Si O Si O O O O O O O Si Si O O O O O O O Si Si Si O Si O O Si O O Hf Hf Hf Hf Hf O O O Hf Hf O Hf Hf O O O O O O Hf O O O O O O Hf Hf O Hf O O O O O O Hf O O O Hf O Hf O Hf Hf O O O O O Hf O Hf O O O O O Hf Hf O Hf Hf O O O O O O O O O O O O Be O Be O O Be O O Be In In In In O", "tags": "111100101001000000000101111000010101001010100010101100110001111111110011222122222111221121121212111112121112121222121121221212121221122121112122111111111111111111", "positions_angstrom": [[7.248, 4.819, 9.022], [6.976, 0.082, 12.815], [2.153, 1.916, 13.794], [2.732, 3.457, 13.833], [0.617, 8.298, 5.703], [5.634, 7.336, 8.383], [5.891, 4.417, 11.67], [6.863, 6.361, 8.833], [9.983, 8.526, 11.521], [8.092, 10.269, 7.779], [0.619, 5.64, 5.838], [4.958, 7.88, 9.723], [3.835, 1.949, 5.212], [0.667, 4.243, 6.668], [4.625, 6.351, 7.557], [8.202, 0.136, 6.184], [4.425, 3.103, 7.454], [7.179, 9.641, 5.372], [0.771, 4.534, 8.267], [8.822, 2.155, 8.413], [4.677, 1.736, 8.292], [6.3, 4.058, 10.127], [8.435, 2.931, 7.046], [2.81, 9.341, 9.509], [6.941, 5.598, 12.18], [2.812, 4.89, 11.207], [2.585, 1.85, 10.734], [1.352, 7.004, 6.298], [7.817, 1.752, 6.061], [5.42, 7.312, 5.211], [9.778, 3.491, 6.346], [0.288, 9.163, 10.286], [3.579, 0.453, 5.855], [8.879, 1.828, 12.783], [2.006, 3.444, 6.236], [3.941, 8.82, 10.586], [9.753, 10.49, 5.704], [1.272, 7.04, 7.932], [4.353, 4.94, 11.658], [5.799, 8.831, 5.777], [4.822, 9.961, 11.28], [2.869, 7.014, 5.75], [2.643, 1.314, 12.304], [7.788, 0.97, 8.827], [6.238, 1.427, 8.616], [0.658, 9.84, 6.2], [8.689, 4.921, 9.73], [2.009, 0.063, 5.646], [0.314, 6.3, 10.153], [0.725, 9.852, 7.809], [8.054, 0.646, 10.394], [8.82, 7.458, 11.061], [3.978, 0.544, 7.433], [3.627, 3.347, 6.058], [9.359, 5.944, 10.747], [1.439, 1.008, 9.915], [5.976, 8.555, 7.37], [4.214, 4.76, 5.459], [7.401, 4.099, 7.569], [1.966, 5.752, 12.337], [0.475, 7.666, 12.525], [3.909, 1.852, 9.76], [7.037, 6.008, 13.777], [1.317, 5.857, 9.005], [8.313, 0.556, 11.981], [5.9, 3.267, 12.826], [1.33, 9.973, 9.336], [9.715, 5.174, 12.119], [4.566, 9.791, 5.294], [4.319, 6.324, 5.954], [9.269, 9.751, 12.315], [2.723, 5.641, 9.76], [6.947, 4.325, 21.257], [9.534, 2.572, 22.356], [4.284, 9.574, 22.349], [2.886, 7.95, 17.375], [9.537, 9.572, 22.353], [8.388, 0.826, 22.781], [5.538, 6.073, 20.773], [2.816, 6.074, 20.968], [1.7, 4.325, 21.26], [5.623, 6.02, 18.57], [3.92, 2.235, 17.715], [0.146, 2.447, 18.657], [9.534, 6.071, 22.355], [5.578, 4.328, 22.732], [9.602, 0.545, 18.038], [9.327, 5.378, 17.499], [0.328, 7.827, 22.722], [8.848, 2.857, 17.966], [5.004, 7.991, 16.917], [1.701, 7.825, 21.252], [0.536, 2.013, 13.956], [8.386, 4.325, 22.784], [6.896, 10.009, 16.511], [0.327, 4.32, 22.73], [1.51, 6.018, 17.157], [1.466, 0.846, 19.086], [2.568, 0.882, 17.081], [2.878, 4.288, 17.86], [7.893, 4.888, 14.579], [6.95, 7.82, 21.254], [6.529, 7.819, 19.105], [2.814, 2.577, 20.972], [3.847, 9.906, 17.955], [3.656, 4.573, 16.008], [6.593, 0.812, 18.933], [0.289, 2.567, 20.774], [5.678, 2.685, 18.626], [8.068, 6.071, 20.962], [6.591, 2.609, 16.768], [5.535, 2.583, 20.772], [6.951, 0.825, 21.254], [2.813, 9.576, 20.96], [0.244, 9.501, 18.64], [5.577, 0.826, 22.721], [7.942, 4.309, 16.677], [5.796, 9.48, 18.243], [8.388, 7.818, 22.781], [9.58, 7.955, 18.494], [8.063, 2.577, 20.967], [3.137, 7.829, 22.779], [5.445, 5.894, 14.204], [4.284, 2.576, 22.358], [8.905, 0.168, 15.048], [1.698, 0.825, 21.254], [8.938, 2.612, 15.397], [3.137, 0.823, 22.78], [1.624, 7.885, 19.104], [0.286, 9.576, 20.768], [5.578, 7.825, 22.725], [8.176, 1.231, 16.782], [7.365, 9.463, 14.565], [3.137, 4.328, 22.789], [4.286, 6.075, 22.358], [0.119, 6.265, 18.606], [5.536, 9.571, 20.765], [1.433, 2.667, 17.146], [6.393, 5.501, 16.835], [6.872, 4.331, 19.112], [0.293, 6.07, 20.775], [1.225, 4.287, 19.155], [0.328, 0.82, 22.728], [8.06, 9.572, 20.972], [2.76, 1.074, 15.066], [3.661, 6.323, 18.274], [2.739, 7.429, 15.335], [7.511, 7.524, 14.14], [1.968, 7.329, 12.136], [0.206, 5.364, 14.302], [0.377, 5.978, 12.873], [4.414, 4.241, 19.062], [3.198, 8.004, 11.752], [9.584, 1.405, 14.328], [2.174, 3.424, 10.955], [5.366, 9.385, 14.04], [5.493, 10.038, 12.588], [9.512, 3.744, 13.66], [1.974, 5.448, 15.145], [4.684, 7.678, 14.876], [4.69, 3.858, 14.378], [1.469, 9.548, 17.029]]}, "structure_after_r2SCAN": {"cell_angstrom": [10.5, 10.5, 28.0], "elements": "Si O Si O O Si Si O Si O O O O Si O Si O O O O Si O Si O O Si Si Si O O O O Si O O Si O O O Si O O O Si O Si O O O O O O O Si Si O O O O O O O Si Si Si O Si O O Si O O Hf Hf Hf Hf Hf O O O Hf Hf O Hf Hf O O O O O O Hf O O O O O O Hf Hf O Hf O O O O O O Hf O O O Hf O Hf O Hf Hf O O O O O Hf O Hf O O O O O Hf Hf O Hf Hf O O O O O O O O O O O O Be O Be O O Be O O Be In In In In O", "tags": "111100101001000000000101111000010101001010100010101100110001111111110011222122222111221121121212111112121112121222121121221212121221122121112122111111111111111111", "positions_angstrom": [[7.249, 4.813, 9.005], [6.993, 0.244, 12.752], [2.327, 1.788, 13.647], [3.061, 3.255, 13.72], [0.617, 8.298, 5.703], [5.634, 7.336, 8.383], [5.925, 4.29, 11.574], [6.863, 6.361, 8.833], [9.976, 8.462, 11.495], [8.092, 10.269, 7.779], [0.619, 5.64, 5.838], [4.927, 7.863, 9.711], [3.835, 1.949, 5.212], [0.667, 4.243, 6.668], [4.625, 6.351, 7.557], [8.202, 0.136, 6.184], [4.425, 3.103, 7.454], [7.179, 9.641, 5.372], [0.771, 4.534, 8.267], [8.822, 2.155, 8.413], [4.677, 1.736, 8.292], [6.308, 3.961, 10.017], [8.435, 2.931, 7.046], [2.743, 9.295, 9.576], [7.044, 5.446, 11.988], [2.872, 4.862, 11.147], [2.569, 1.859, 10.64], [1.352, 7.004, 6.298], [7.817, 1.752, 6.061], [5.42, 7.312, 5.211], [9.778, 3.491, 6.346], [0.228, 9.256, 10.323], [3.579, 0.453, 5.855], [9.138, 1.735, 12.616], [2.006, 3.444, 6.236], [3.95, 8.825, 10.591], [9.753, 10.49, 5.704], [1.272, 7.04, 7.932], [4.416, 4.88, 11.533], [5.799, 8.831, 5.777], [4.858, 10.014, 11.147], [2.869, 7.014, 5.75], [2.66, 1.206, 12.133], [7.788, 0.97, 8.827], [6.238, 1.427, 8.616], [0.658, 9.84, 6.2], [8.713, 4.896, 9.666], [2.009, 0.063, 5.646], [0.332, 6.302, 10.136], [0.725, 9.852, 7.809], [8.098, 0.568, 10.348], [8.827, 7.414, 10.989], [3.978, 0.544, 7.433], [3.627, 3.347, 6.058], [9.372, 5.903, 10.696], [1.43, 1.05, 9.787], [5.976, 8.555, 7.37], [4.214, 4.76, 5.459], [7.401, 4.099, 7.569], [2.064, 5.724, 12.32], [0.509, 7.631, 12.483], [3.914, 1.879, 9.73], [7.164, 5.822, 13.592], [1.33, 5.854, 8.994], [8.355, 0.54, 11.922], [5.982, 3.098, 12.658], [1.3, 9.984, 9.335], [9.763, 5.151, 12.06], [4.566, 9.791, 5.294], [4.319, 6.324, 5.954], [9.113, 9.59, 12.325], [2.746, 5.645, 9.724], [7.02, 4.126, 20.818], [9.607, 2.372, 21.916], [4.357, 9.375, 21.909], [2.94, 7.7, 16.895], [9.61, 9.372, 21.914], [8.46, 0.626, 22.342], [5.611, 5.873, 20.333], [2.889, 5.875, 20.529], [1.773, 4.126, 20.82], [5.689, 5.856, 18.162], [3.964, 2.044, 17.392], [0.147, 2.294, 18.211], [9.606, 5.871, 21.916], [5.651, 4.128, 22.293], [9.692, 0.343, 17.601], [9.618, 4.863, 17.237], [0.401, 7.628, 22.282], [8.7, 2.531, 17.73], [4.994, 7.862, 16.415], [1.774, 7.626, 20.812], [0.724, 1.94, 13.89], [8.459, 4.126, 22.344], [6.977, 9.77, 16.11], [0.4, 4.121, 22.29], [1.685, 5.802, 16.744], [1.487, 0.676, 18.661], [2.627, 0.658, 16.793], [2.957, 4.088, 17.506], [7.987, 4.652, 14.362], [7.022, 7.62, 20.814], [6.597, 7.637, 18.669], [2.886, 2.378, 20.532], [3.89, 9.722, 17.628], [3.911, 4.457, 15.807], [6.657, 0.618, 18.41], [0.362, 2.368, 20.334], [5.722, 2.494, 18.213], [8.141, 5.871, 20.522], [6.467, 2.542, 16.193], [5.608, 2.384, 20.333], [7.024, 0.625, 20.814], [2.886, 9.376, 20.521], [0.296, 9.265, 18.192], [5.65, 0.627, 22.281], [8.021, 4.116, 16.463], [5.822, 9.255, 17.78], [8.46, 7.618, 22.342], [9.689, 7.694, 17.917], [8.136, 2.377, 20.528], [3.21, 7.629, 22.339], [5.584, 5.678, 13.997], [4.357, 2.377, 21.919], [9.063, 0.005, 14.812], [1.771, 0.625, 20.815], [9.042, 2.431, 15.215], [3.21, 0.624, 22.34], [1.693, 7.7, 18.679], [0.359, 9.376, 20.329], [5.651, 7.626, 22.285], [8.18, 0.988, 16.465], [7.573, 9.257, 14.208], [3.21, 4.129, 22.35], [4.359, 5.876, 21.918], [0.289, 6.05, 18.182], [5.609, 9.371, 20.326], [1.492, 2.491, 16.76], [6.628, 5.491, 16.478], [6.949, 4.14, 18.63], [0.366, 5.871, 20.335], [1.317, 4.092, 18.771], [0.4, 0.62, 22.288], [8.133, 9.373, 20.532], [2.952, 0.831, 14.807], [3.756, 6.214, 17.961], [2.782, 7.18, 14.838], [7.74, 7.304, 13.9], [2.06, 7.338, 12.257], [0.341, 5.205, 14.207], [0.39, 5.943, 12.839], [4.507, 4.067, 18.687], [3.3, 8.021, 11.841], [9.769, 1.285, 14.2], [2.16, 3.423, 10.922], [5.598, 9.136, 13.66], [5.604, 10.063, 12.416], [9.68, 3.62, 13.527], [2.275, 5.1, 14.669], [4.702, 7.494, 14.331], [5.169, 3.481, 14.513], [1.546, 9.329, 16.61]]}, "run_times": ["melt and quench of 2 cells with the learned potential PET-MAD, 64 runs (162 atoms): 2,107 to 5,176 s each on 4 vCPUs (AMD EPYC, Intel Xeon).", "r²SCAN relaxation, 128 runs (162 atoms): 114 to 849 s each on 16 vCPUs (AMD EPYC, Intel Xeon).", "HSE06 single point, 4 runs (162 atoms): 663 to 802 s each on 16 vCPUs (Intel Xeon)."]}